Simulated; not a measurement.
{"formula": "CaNpO4", "space_group": "C2/m", "property": "relaxed structure and formation energy", "method": {"name": "r²SCAN", "program": "dft", "known_error": "On compounds of Pa to Cm in our tests, with or without rVV10, it missed over 50 measured formation enthalpies by 0.07 to 0.08 eV per atom and 147 volumes by 2.2% on average."}, "notes": ["A learned potential took the relaxation's first steps, and DFT finished it. No distortion of lower symmetry was looked for, except any that an order of spins or orbitals brings, so the crystal may be unstable against one.", "The values with spin–orbit coupling rest on a further run, with no atom moved and the spins started along c. All the others leave it out. With Pa to Cm we haven't tested the coupling's effect on the formation energy against measurement, and it can differ much between functionals and between programs.", "The hull is built from a list of measured and predicted phases of these elements, in the same method. Most of those were relaxed by a learned potential and then loosely by DFT, which in a few left the potential's cell as it was.", "In our tests the cohesive energies of Th to Cm missed by up to 1 eV per atom.", "A label such as O1 counts that element's sites, in the structure's order.", "The formation energy is relative to fcc Ca, α-Np and O₂ molecules.", "A partly filled 5f shell has several states in r²SCAN, and a calculation can end in one that is up to 0.1 eV per atom above the lowest, with another gap and another ranking of the magnetic orders. An order of the 5f electrons can distort a crystal far more here than it really does: in our tests it strained a cubic one by 3.5%.", "The moments on neptunium are the spins alone, without the orbital moment, which opposes the spin and is usually as large or larger. The real moments on neptunium, and their order, may be quite different, or they may vanish.", "Neptunium has no stable isotope, so this crystal is radioactive.", "With spin–orbit coupling a gap in r²SCAN is usually too narrow, so it needn't be nearer the real one than the gap without.", "r²SCAN can choose the wrong magnetic order, or give one to a crystal that really has none."], "caution": "Some of these results are doubtful; see the notes after them.", "structure": {"cell": {"a": 6.401, "b": 4.11, "c": 6.24, "beta": 111.5}, "sites": [["Ca", "2a", 0, 0, 0], ["Np", "2d", 0, 0.5, 0.5], ["O", "4i", 0.1452, 0, 0.4129], ["O", "4i", 0.3992, 0, 0.1654]], "relaxed_in": "r²SCAN", "before_relaxation": {"source": "a calculated one, made by putting other elements into a structure from the Materials Project or the Crystallography Open Database and relaxing it with the learned potential PET-OMat", "space_group": "R-3m", "cell": {"a": 3.901, "c": 17.595}, "sites": [["Ca", "3a", 0, 0, 0], ["Np", "3b", 0, 0, 0.5], ["O", "6c", 0, 0, 0.1381], ["O", "6c", 0, 0, 0.3883]]}}, "values": {"formation_energy_eV_per_atom": -3.232, "energy_above_hull_meV_per_atom": 21, "cohesive_energy_eV_per_atom": 6.2, "band_gap_eV": 0.67, "gap_is_direct": false, "least_direct_gap_eV": 0.8, "density_g_per_cm3": 7.42, "volume_Å3_per_atom": 12.73, "magnetic_order": "ferromagnetic", "kind_of_order_is_decided_in_this_method": false, "net_moment_μB_per_formula_unit": 1.0, "formation_energy_with_spin_orbit_eV_per_atom": -3.27, "band_gap_with_spin_orbit_eV": 0.55, "dimensions_of_bonding": 3, "is_polar": false, "nearest_neighbours_Å": {"Np–O": 1.95, "Ca–O": 2.38}, "neighbours": {"Ca": "8 O (2 at 2.38, 2 at 2.40 and 4 at 2.49 Å) [CaO₈ cube]", "Np": "8 O (2 at 1.95, 2 at 2.13 and 4 at 2.40 Å) [distorted NpO₈ cube]", "O1": "3 Np (1 at 2.13 and 2 at 2.40 Å) and 1 Ca at 2.40 Å", "O2": "1 Np at 1.95 Å and 3 Ca (1 at 2.38 and 2 at 2.49 Å)"}, "shortest_distances_of_other_pairs_Å": {"Ca–Np": 3.56, "Ca–Ca": 3.8, "Np–Np": 3.8}, "lowest_mixture_of_other_formulas": [{"formula": "Ca2NpO5", "space_group": "P2_1/c", "share_of_atoms": 0.667, "formation_energy_eV_per_atom": -3.302, "structure_is_by_analogy": true}, {"formula": "NpO3", "space_group": "I4/mcm", "share_of_atoms": 0.333, "formation_energy_eV_per_atom": -2.971, "structure_is_by_analogy": true}], "energy_above_that_mixture_meV_per_atom": -40}, "notes_on_the_results": {"notes": ["The crystal's relaxation began in space group R-3m with 6 atoms in the primitive cell, and didn't keep that symmetry.", "Through its 8 O, Ca shares edges with 6 Ca and 6 Np. Through its 8 O, Np shares edges with 6 Ca and 6 Np.", "The crystal lies 21 meV per atom above another structure of this formula, one from Alexandria in space group P2_1/c. That structure has a formation energy of −3.252 eV per atom and 14.8 Å³ per atom, and is listed with 12 atoms in its primitive cell. On its own mesh of k-points, that structure's gap is 1.6 eV in r²SCAN (a full calculation may find another magnetic order, and a gap that differs by about 1 eV).", "The magnetic order is undecided, since an order that lay near or below parallel spins in rougher runs has no final run on this structure.", "The band gap is indirect, from a point near k = (0.48, 0, 0.02) to the zone-boundary point k = (1, 0, 0). Both edges of the gap belong to the majority spin. The least direct gap within one spin lies at a point near k = (0.65, 0, 0.02). r²SCAN puts the filled 5f levels of neptunium too high and the empty ones too low, so the real gap may be much wider than r²SCAN's, as it was by 1.5 to 2 eV in our tests of three dioxides. Here k is in the reciprocal axes of the conventional cell."]}, "run_times": {"relaxation_and_ground_state": ["r²SCAN single point, 12 runs: from 7 s (6 atoms, 256 k-points, light settings) to 1.7 min (6 atoms, 540 k-points, spin-polarised) on 4 vCPUs (Intel Xeon), summing to 8.2 min.", "r²SCAN single point, 5 runs (12 atoms, spin-polarised): from 9 s (128 k-points, light settings) to 44 s (280 k-points) on 16 vCPUs (Intel Xeon), summing to 2.4 min.", "r²SCAN single point (24 atoms, 64 k-points, spin-polarised, light settings): 13 s on one H100 GPU.", "r²SCAN relaxation (6 atoms, 256 k-points, spin-polarised, 7 steps): 33 s on 4 vCPUs (Intel Xeon 6975P-C).", "r²SCAN relaxation, 4 runs (spin-polarised): from 26 s (12 atoms, 120 k-points, 2 steps) to 1.9 min (12 atoms, 280 k-points, 6 steps) on 16 vCPUs, summing to 4.8 min.", "r²SCAN single point with band energies (6 atoms, 540 k-points, bands at 432 k-points, spin-polarised): 33 s on 16 vCPUs (Intel Xeon).", "r²SCAN single point with band energies, 3 runs (6 atoms, spin-polarised): from 34 s (144 k-points, bands at 21 k-points) to 1.7 min (540 k-points, bands at 33 k-points) on 4 vCPUs (Intel Xeon), summing to 3.8 min.", "r²SCAN+SOC single point with band energies (6 atoms, 144 k-points, bands at 21 k-points): 1.7 min on 4 vCPUs (Intel Xeon).", "r²SCAN+SOC single point with band energies (6 atoms, 144 k-points, with a search for the band edges over many further k-points): 49 s on 16 vCPUs (Intel Xeon).", "Together these used 3.2 vCPU-hours and 13 s of an H100."]}}